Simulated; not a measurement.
{"formula": "Pd4Ag2Au5", "space_group": "P-1", "property": "plasma frequency and Fermi velocity", "method": {"name": "r²SCAN", "program": "The DFT code and BoltzTraP2 26.3.1", "known_error": "In our tests on 28 metals, its plasma frequencies missed the measured ones by 13% in the median and were mostly too high, most of all in the magnets Fe and FeSn, at 1.7 and 2.6 times the measured."}, "notes": ["BoltzTraP2 interpolated the bands from 4422 irreducible k-points. The sums over the Fermi surface are at 300 K, without spin–orbit coupling. The plasma frequency is Drude's, unscreened. All electrons are taken to have one mean free path λ, which isn't calculated. Correlations that make electrons heavier are left out."], "structure": {"cell": {"a": 4.938, "b": 4.967, "c": 7.527, "alpha": 89.65, "beta": 83.8, "gamma": 80.27}, "sites": [["Pd", "2i", 0.1845, 0.6352, 0.2717], ["Pd", "2i", 0.4563, 0.0904, 0.1826], ["Ag", "2i", 0.0869, 0.8176, 0.6369], ["Au", "1a", 0, 0, 0], ["Au", "2i", 0.276, 0.4496, 0.9097], ["Au", "2i", 0.3628, 0.272, 0.5456]], "relaxed_in": "r²SCAN", "starting_structure": "a calculated one from the Alexandria database"}, "values": {"plasma_frequency_eV": 5.68, "rms_fermi_velocity_1e5_m_per_s": 8.5, "resistivity_times_mean_free_path_1e-16_ohm_m2": 13.6, "lowest_plasma_frequency_eV": 5.21, "highest_plasma_frequency_eV": 6.05, "resistivity_times_mean_free_path_along_best_axis_1e-16_ohm_m2": 12.2, "resistivity_times_mean_free_path_along_worst_axis_1e-16_ohm_m2": 15.1}, "ground_state": {"method": "r²SCAN", "program": "dft", "energy_above_hull_meV_per_atom": 3, "magnetic_order": "none"}, "notes_on_the_results": {"notes": ["The plasma frequency is 6.05 eV at 19° from c, 5.75 at 15° from the normal to the bc plane and 5.21 at 12° from b, with a root mean square of 5.68. On their own k-mesh, these sums have 0.28 states per eV and atom at the Fermi level.", "The resistivity times λ is 12.2 × 10⁻¹⁶ Ω m² at 14° from c, 13.8 at 11° from the normal to the bc plane and 15.1 at 10° from b, with a harmonic mean of 13.6."]}, "run_times": {"this_property": ["r²SCAN single point with band energies, 12 runs (11 atoms, 240 k-points): from 20 s (bands at 212 k-points) to 42 s (bands at 884 k-points) on 16 vCPUs (AMD EPYC), summing to 6.7 min.", "BoltzTraP2, band interpolation and Boltzmann transport, 3 runs (11 atoms): from 10 s (6 bands, 212 irreducible k-points) to 22 s (7 bands, 1,681 irreducible k-points) on 4 vCPUs (AMD EPYC), summing to 43 s.", "BoltzTraP2, band interpolation and Boltzmann transport (11 atoms, 7 bands, 4,422 irreducible k-points): 53 s on 32 vCPUs (AMD EPYC).", "Together these used 2.3 vCPU-hours."]}}